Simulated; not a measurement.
{"formula": "C7H6FNO4", "space_group": "C2/c", "property": "electric field gradients and quadrupole couplings", "method": {"name": "r²SCAN+rVV10", "program": "dft", "known_error": "In our tests on 74 crystals, 83 quadrupole couplings of various elements lay typically 10% from the measured ones, and within 25% four times in five, though small ones can be far off."}, "notes": ["The gradients are for atoms at rest. Vzz is the tensor's principal value of largest size. A coupling is the size of eQVzz/h, for the isotope's tabulated quadrupole moment Q (Stone, IAEA, INDC(NDS)-0833, 2021). A site's number counts its element's sites in the structure's order.", "Our tests had no ²H, and no ¹⁴N in a molecule. Where water or a CH₃, NH₃ or NH₄ group turns, a measured coupling is an average, and can be far smaller.", "The remaining notes are on the crystal's structure and ground state.", "In a crystal of molecules, the gap in r²SCAN+rVV10 was typically 35 to 45% narrower than by G₀W₀ in our tests."], "caution": "Some of these results are doubtful; see the notes after them.", "values": {"sites": {"C1": {"Vzz_1e21_V_per_m2": 4.8, "asymmetry": 0.07}, "C2": {"Vzz_1e21_V_per_m2": -3.91, "asymmetry": 0.99}, "C3": {"Vzz_1e21_V_per_m2": 2.39, "asymmetry": 0.28}, "C4": {"Vzz_1e21_V_per_m2": 3.37, "asymmetry": 0.68}, "H1": {"Vzz_1e21_V_per_m2": 2.8, "asymmetry": 0.01, "isotope": "2H", "quadrupole_coupling_size_MHz": 0.193, "highest_NQR_line_MHz": 0.146}, "H2": {"Vzz_1e21_V_per_m2": 1.74, "asymmetry": 0.22, "isotope": "2H", "quadrupole_coupling_size_MHz": 0.121, "highest_NQR_line_MHz": 0.097}, "H3": {"Vzz_1e21_V_per_m2": 1.96, "asymmetry": 0.14, "isotope": "2H", "quadrupole_coupling_size_MHz": 0.136, "highest_NQR_line_MHz": 0.107}, "H4": {"Vzz_1e21_V_per_m2": 2.6, "asymmetry": 0.05, "isotope": "2H", "quadrupole_coupling_size_MHz": 0.18, "highest_NQR_line_MHz": 0.137}, "O1": {"Vzz_1e21_V_per_m2": 12.2, "asymmetry": 0.06, "isotope": "17O", "quadrupole_coupling_size_MHz": 7.56, "highest_NQR_line_MHz": 2.27}, "O2": {"Vzz_1e21_V_per_m2": -14.2, "asymmetry": 0.14, "isotope": "17O", "quadrupole_coupling_size_MHz": 8.81, "highest_NQR_line_MHz": 2.63}, "N": {"Vzz_1e21_V_per_m2": -2.45, "asymmetry": 0.85, "Vzz_axis": "along b (towards a neighbouring H)", "isotope": "14N", "quadrupole_coupling_size_MHz": 1.21, "highest_NQR_line_MHz": 1.16}, "F": {"Vzz_1e21_V_per_m2": -6.23, "asymmetry": 0.42}}}, "structure": {"cell": {"a": 11.403, "b": 11.429, "c": 5.861, "beta": 107.17}, "sites": [["C", "4e", 0, 0.085, 0.25], ["C", "8f", 0.1006, 0.2667, 0.2355], ["C", "8f", 0.1033, 0.1456, 0.2366], ["C", "8f", 0.2154, 0.0799, 0.2308], ["H", "4e", 0, -0.0099, 0.25], ["H", "4e", 0, 0.4158, 0.25], ["H", "8f", 0.1147, 0.3986, 0.7604], ["H", "8f", 0.1765, 0.3213, 0.2253], ["O", "8f", 0.1915, 0.3513, 0.7619], ["O", "8f", 0.2163, 0.0266, 0.7229], ["N", "4e", 0, 0.3227, 0.25], ["F", "4e", 0, 0.547, 0.25]], "relaxed_in": "r²SCAN+rVV10", "starting_structure": "a measured one from the Crystallography Open Database"}, "ground_state": {"method": "r²SCAN+rVV10", "program": "dft", "energy_above_hull_meV_per_atom": 161, "magnetic_order": "none"}, "notes_on_the_results": {"notes": ["By Löwdin's projections, N's p orbital along the axis of Vzz holds 1.37 electrons, and the two across it 1.26 each on average. These counts move charge from anions to cations, so they compare only between sites with like neighbours, and to about 0.03 electron. In our tests an imbalance of under 0.2 electron followed the gradient poorly.", "Where the asymmetry is near 1, Vzz's sign and axis say little.", "The remaining notes are on the crystal's structure and ground state.", "Its volume ends 6% smaller than in the measured structure from which it began. The calculation leaves out thermal and zero-point expansion."]}, "run_times": {"this_property": ["r²SCAN+rVV10 single point with electric field gradients (38 atoms, 120 k-points): 10 s on 16 vCPUs (AMD EPYC).", "r²SCAN+rVV10 single point (38 atoms, 120 k-points): 18 s on 16 vCPUs (AMD EPYC).", "Together these used 7.5 vCPU-minutes."]}}